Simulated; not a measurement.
{"formula": "Sr20Ta8O39", "space_group": "P1", "property": "relaxed structure and formation energy", "method": {"name": "r²SCAN", "program": "dft", "known_error": "On oxides and halides in our tests, it missed measured formation enthalpies by 0.07 eV per atom and volumes by 1% on average. Its competing phases and elements may have used any of our builds. Put on one zero, their energies agreed within 0.13 meV per atom in nine of ten, but about one magnetic run in fifty ended in another state."}, "notes": ["A learned potential took the relaxation's first steps, and DFT finished it. No distortion of lower symmetry was looked for, except any that an order of spins or orbitals brings, so the crystal may be unstable against one.", "The values with spin–orbit coupling rest on a further run, with no atom moved. All the others leave it out.", "The hull is built from a list of measured and predicted phases of these elements, in the same method. Most of those were relaxed by a learned potential and then loosely by DFT, which in a few left the potential's cell as it was.", "In our tests the cohesive energies of 22 transition metals missed by 0.4 eV per atom on average, and a compound carries its elements' errors in proportion.", "The states at the Fermi level are averaged over about 0.1 eV.", "A label such as Sr1 counts that element's sites, in the structure's order.", "The formation energy is relative to fcc Sr (ferromagnetic in r²SCAN, unlike the real metal; the moments lower that metal by about 8 meV per Sr atom), bcc Ta and O₂ molecules.", "Our list of phases has no other structure of this formula, so none was compared."], "caution": "Some of these results are doubtful; see the notes after them.", "values": {"formation_energy_eV_per_atom": -3.191, "energy_above_hull_meV_per_atom": 27, "cohesive_energy_eV_per_atom": 6.33, "band_gap_eV": 0.0, "states_at_fermi_level_per_eV_per_atom": 0.07, "unenhanced_sommerfeld_coefficient_mJ_per_K2_per_mol_of_atoms": 0.16, "density_g_per_cm3": 6.32, "volume_Å3_per_atom": 15.0, "magnetic_order": "none", "kind_of_order_is_decided_in_this_method": false, "list_of_orders": [{"order": "parallel spins (0.2 μB on Ta)", "energy_meV_per_magnetic_atom": -30}, {"order": "spins opposed in none of the Ta5–Ta5 pairs at 5.88 Å, none at 5.93 Å and all at 33.31 Å (0.2 μB on Ta)", "energy_meV_per_magnetic_atom": -30}, {"order": "spins opposed in all of the Ta5–Ta5 pairs at 5.88 Å, half at 5.93 Å and none at 33.31 Å (0.2 μB on Ta)", "energy_meV_per_magnetic_atom": -23}, {"order": "no moments", "energy_meV_per_magnetic_atom": 0}], "formation_energy_with_spin_orbit_eV_per_atom": -3.191, "band_gap_with_spin_orbit_eV": 0.0, "states_at_fermi_level_with_spin_orbit_per_eV_per_atom": 0.06, "dimensions_of_bonding": 3, "is_polar": true, "nearest_neighbours_Å": {"Ta–O": 1.87, "Sr–O": 2.38}, "neighbours": {"Sr1, Sr5, Sr7, Sr10, Sr14 and Sr18": "6 O at 2.38 to 2.68 Å", "Sr2 and Sr9": "12 O at 2.65 to 3.25 Å [distorted SrO₁₂ cuboctahedron]", "Sr3, Sr8, Sr11 and Sr20": "7 O at 2.49 to 2.81 Å", "Sr4, Sr6, Sr13, Sr15 and Sr17": "7 O at 2.50 to 2.78 Å [more O from 3.28 Å]", "Sr12 and Sr19": "8 O (7 at 2.48 to 2.72 and 1 at 3.48 to 3.50 Å), 1 Ta at 3.27 Å and 1 Sr at 3.35 Å [1 more O at 3.74 Å]", "Sr16": "10 O (7 at 2.51 to 2.73 and 3 at 3.28 to 3.33 Å) and 1 Ta at 3.19 Å [1 more O at 3.68 Å]", "Ta1, Ta3, Ta4 and Ta8": "6 O at 1.96 to 2.07 Å [TaO₆ octahedron, angles 86 to 93°]", "Ta2, Ta6 and Ta7": "5 O at 1.87 to 1.98 Å [TaO₅ trigonal bipyramid]", "Ta5": "6 O (2 at 2.05, 3 at 2.06 and 1 at 2.07 Å) [TaO₆ octahedron, angles 85 to 95°]", "O1, O16 and O37": "2 Ta at 2.05 to 2.07 Å (165 to 167° apart) and 4 Sr (3 at 2.69 to 2.87 and 1 at 3.20 to 3.25 Å)", "O2, O7, O10, O11, O12, O13, O14, O17, O22, O25, O26, O27, O29, O31, O33, O34, O35 and O39": "1 Ta at 1.96 to 2.03 Å and 4 Sr at 2.38 to 2.92 Å", "O3, O6, O19, O20, O21, O24, O28, O30, O32 and O38": "1 Ta at 1.87 to 1.98 Å and 3 Sr at 2.44 to 2.64 Å", "O4 and O9": "1 Ta at 1.88 Å and 4 Sr (3 at 2.56 to 2.71 and 1 at 3.48 to 3.50 Å)", "O5": "1 Ta at 1.99 Å and 4 Sr (3 at 2.38 to 2.64 and 1 at 2.99 Å)", "O8 and O15": "1 Ta at 1.98 to 1.99 Å and 5 Sr (4 at 2.38 to 2.86 and 1 at 3.28 to 3.29 Å)", "O18, O23 and O36": "2 Ta at 2.05 to 2.07 Å (163 to 165° apart) and 4 Sr at 2.64 to 3.24 Å"}, "shortest_distances_of_other_pairs_Å": {"Sr–Sr": 3.33}, "lowest_mixture_of_other_formulas": [{"formula": "Sr6Ta2O11", "space_group": "P1", "share_of_atoms": 0.681, "formation_energy_eV_per_atom": -3.219, "structure_is_by_analogy": true}, {"formula": "Sr4Ta2O9", "space_group": "P2_1/c", "share_of_atoms": 0.313, "formation_energy_eV_per_atom": -3.276, "structure_is_from": "Alexandria"}, {"formula": "Ta", "space_group": "P-42_1m", "share_of_atoms": 0.006, "formation_energy_eV_per_atom": -0.01, "lies_below_the_elements_reference": true, "structure_is_from": "the Materials Project"}], "energy_above_that_mixture_meV_per_atom": 27}, "structure": {"cell": {"a": 5.878, "b": 5.923, "c": 33.305, "alpha": 93.41, "beta": 90.06, "gamma": 119.64}, "sites": [["Sr", "1a", 0, 0, 0], ["Sr", "1a", 0.0044, 0.0313, 0.1104], ["Sr", "1a", 0.0333, 0.1051, 0.3121], ["Sr", "1a", 0.1372, 0.3041, 0.527], ["Sr", "1a", 0.1428, 0.2732, 0.4221], ["Sr", "1a", 0.2206, 0.4686, 0.7669], ["Sr", "1a", 0.2582, 0.4999, 0.8719], ["Sr", "1a", 0.3133, 0.6629, 0.9814], ["Sr", "1a", 0.3493, 0.7271, 0.1847], ["Sr", "1a", 0.3857, 0.7682, 0.2945], ["Sr", "1a", 0.4549, 0.9382, 0.4044], ["Sr", "1a", 0.4803, 0.9773, 0.6011], ["Sr", "1a", 0.5678, 0.157, 0.8151], ["Sr", "1a", 0.5737, 0.1288, 0.71], ["Sr", "1a", 0.6547, 0.3454, 0.051], ["Sr", "1a", 0.6944, 0.4194, 0.243], ["Sr", "1a", 0.7959, 0.6164, 0.479], ["Sr", "1a", 0.8308, 0.644, 0.5841], ["Sr", "1a", 0.8901, 0.795, 0.6929], ["Sr", "1a", 0.9047, 0.8348, 0.8898], ["Ta", "1a", 0.0233, 0.0715, 0.2144], ["Ta", "1a", 0.2627, 0.3865, 0.647], ["Ta", "1a", 0.3296, 0.6892, 0.0796], ["Ta", "1a", 0.4702, 0.961, 0.5029], ["Ta", "1a", 0.6789, 0.3774, 0.147], ["Ta", "1a", 0.6871, 0.2491, 0.935], ["Ta", "1a", 0.823, 0.524, 0.359], ["Ta", "1a", 0.8972, 0.812, 0.7912], ["O", "1a", 0.01, 0.5748, 0.115], ["O", "1a", 0.0207, 0.2508, 0.9346], ["O", "1a", 0.0437, 0.9005, 0.3749], ["O", "1a", 0.0642, 0.3124, 0.6935], ["O", "1a", 0.1028, 0.3768, 0.043], ["O", "1a", 0.1095, 0.0098, 0.6314], ["O", "1a", 0.1294, 0.1284, 0.826], ["O", "1a", 0.1352, 0.8789, 0.249], ["O", "1a", 0.1387, 0.4612, 0.6005], ["O", "1a", 0.1541, 0.5209, 0.3591], ["O", "1a", 0.1625, 0.7542, 0.5353], ["O", "1a", 0.196, 0.8837, 0.7543], ["O", "1a", 0.2123, 0.8924, 0.0501], ["O", "1a", 0.2412, 0.0275, 0.4671], ["O", "1a", 0.2393, 0.3937, 0.2491], ["O", "1a", 0.3481, 0.1808, 0.1797], ["O", "1a", 0.385, 0.6438, 0.4681], ["O", "1a", 0.4611, 0.4881, 0.1127], ["O", "1a", 0.48, 0.1662, 0.9809], ["O", "1a", 0.4862, 0.7629, 0.6627], ["O", "1a", 0.5306, 0.8722, 0.9192], ["O", "1a", 0.5511, 0.2785, 0.5385], ["O", "1a", 0.5527, 0.0277, 0.1145], ["O", "1a", 0.5784, 0.3349, 0.8882], ["O", "1a", 0.5969, 0.386, 0.647], ["O", "1a", 0.6021, 0.7459, 0.8269], ["O", "1a", 0.6255, 0.7714, 0.043], ["O", "1a", 0.6282, 0.4403, 0.4058], ["O", "1a", 0.6605, 0.4952, 0.7554], ["O", "1a", 0.663, 0.1499, 0.341], ["O", "1a", 0.6979, 0.8894, 0.5397], ["O", "1a", 0.703, 0.6087, 0.3128], ["O", "1a", 0.7193, 0.9948, 0.2478], ["O", "1a", 0.7794, 0.1696, 0.4689], ["O", "1a", 0.7966, 0.02, 0.7588], ["O", "1a", 0.8069, 0.7265, 0.1803], ["O", "1a", 0.8987, 0.2693, 0.1801], ["O", "1a", 0.9008, 0.6223, 0.9535], ["O", "1a", 0.9975, 0.6022, 0.8251]], "relaxed_in": "r²SCAN", "before_relaxation": {"source": "a calculated one from the Alexandria database", "space_group": "P1", "cell": {"a": 5.951, "b": 5.978, "c": 33.57, "alpha": 93.4, "beta": 90.06, "gamma": 119.71}, "sites": [["Sr", "1a", 0, 0, 0], ["Sr", "1a", 0.0053, 0.0308, 0.1106], ["Sr", "1a", 0.0299, 0.1038, 0.3119], ["Sr", "1a", 0.1356, 0.3037, 0.5267], ["Sr", "1a", 0.1427, 0.2733, 0.4219], ["Sr", "1a", 0.2184, 0.4682, 0.766], ["Sr", "1a", 0.257, 0.4992, 0.8708], ["Sr", "1a", 0.3108, 0.6633, 0.9803], ["Sr", "1a", 0.3498, 0.7276, 0.1837], ["Sr", "1a", 0.3863, 0.7681, 0.2936], ["Sr", "1a", 0.4519, 0.9393, 0.4036], ["Sr", "1a", 0.4754, 0.9753, 0.6008], ["Sr", "1a", 0.5662, 0.1568, 0.8147], ["Sr", "1a", 0.5723, 0.1289, 0.7098], ["Sr", "1a", 0.6542, 0.3448, 0.0503], ["Sr", "1a", 0.6941, 0.4203, 0.2424], ["Sr", "1a", 0.7947, 0.6161, 0.4781], ["Sr", "1a", 0.8295, 0.6431, 0.5831], ["Sr", "1a", 0.8865, 0.7962, 0.6921], ["Sr", "1a", 0.8995, 0.8333, 0.8895], ["Ta", "1a", 0.024, 0.0717, 0.214], ["Ta", "1a", 0.2614, 0.3861, 0.6464], ["Ta", "1a", 0.3291, 0.6888, 0.0788], ["Ta", "1a", 0.4694, 0.961, 0.5024], ["Ta", "1a", 0.6795, 0.3769, 0.1464], ["Ta", "1a", 0.6863, 0.2491, 0.9345], ["Ta", "1a", 0.8227, 0.5237, 0.3584], ["Ta", "1a", 0.8955, 0.8115, 0.7905], ["O", "1a", 0.0106, 0.5739, 0.1145], ["O", "1a", 0.0185, 0.2505, 0.9338], ["O", "1a", 0.0423, 0.9005, 0.3745], ["O", "1a", 0.062, 0.3107, 0.6928], ["O", "1a", 0.0996, 0.3795, 0.0419], ["O", "1a", 0.1069, 0.0091, 0.6305], ["O", "1a", 0.1305, 0.1265, 0.8255], ["O", "1a", 0.133, 0.8763, 0.2484], ["O", "1a", 0.1381, 0.4621, 0.6], ["O", "1a", 0.1528, 0.5208, 0.3586], ["O", "1a", 0.1607, 0.7513, 0.5344], ["O", "1a", 0.1913, 0.8803, 0.7532], ["O", "1a", 0.2137, 0.8965, 0.0502], ["O", "1a", 0.2391, 0.0247, 0.4663], ["O", "1a", 0.2419, 0.3923, 0.2488], ["O", "1a", 0.3483, 0.1804, 0.1791], ["O", "1a", 0.3882, 0.645, 0.4675], ["O", "1a", 0.4617, 0.4863, 0.1118], ["O", "1a", 0.479, 0.165, 0.9804], ["O", "1a", 0.4837, 0.7628, 0.6624], ["O", "1a", 0.5283, 0.872, 0.9183], ["O", "1a", 0.5458, 0.2776, 0.538], ["O", "1a", 0.5547, 0.0269, 0.114], ["O", "1a", 0.5773, 0.336, 0.8877], ["O", "1a", 0.5945, 0.3856, 0.6464], ["O", "1a", 0.6021, 0.7483, 0.8265], ["O", "1a", 0.6219, 0.7688, 0.0418], ["O", "1a", 0.6269, 0.4394, 0.4052], ["O", "1a", 0.6553, 0.4955, 0.7548], ["O", "1a", 0.6622, 0.1492, 0.3404], ["O", "1a", 0.6969, 0.8921, 0.5396], ["O", "1a", 0.7031, 0.6088, 0.3122], ["O", "1a", 0.7208, 0.997, 0.2474], ["O", "1a", 0.7786, 0.1721, 0.4685], ["O", "1a", 0.7968, 0.0224, 0.7585], ["O", "1a", 0.8061, 0.7263, 0.1796], ["O", "1a", 0.8995, 0.2708, 0.1797], ["O", "1a", 0.8994, 0.6225, 0.9532], ["O", "1a", 0.9932, 0.599, 0.8243]]}}, "notes_on_the_results": {"notes": ["Through its 6 to 12 O, each Sr shares faces with 1 to 7 Sr and 0 to 7 Ta, edges with 0 to 6 Sr and 0 to 3 Ta, and corners with 2 to 12 Sr and 0 to 6 Ta. Through its 5 to 6 O, each Ta shares faces with 0 to 8 Sr, edges with 0 to 6 Sr, and corners with 0 to 10 Sr and 0 to 6 Ta (Ta–O–Ta 163 to 167°).", "The magnetic order is undecided, since the lowest states are too close to rank with confidence. One of them has a net moment of 0.6 μB per formula unit, and the values are for another.", "This is the lowest state found from ten collinear starts. The list's distances and energies, per magnetic atom, are from rougher runs with fewer k-points, on the structure relaxed from parallel spins. With the two compared states relaxed and with the full k-points, this state lies 2.3 meV per magnetic atom below parallel spins. The atoms that count as magnetic here are 1/8 of the Ta.", "Its Fermi level lies about 0.6 eV above a gap of about 3.6 eV, with 2 electrons between them for every 67 atoms."]}, "run_times": {"relaxation_and_ground_state": ["The learned potential PET-MAD, first guess at the structure, which DFT may not use (67 atoms): 24 s on 4 vCPUs (AMD EPYC).", "r²SCAN single point, 26 runs: from 27 s (67 atoms, 30 k-points, light settings) to 5.6 min (134 atoms, 25 k-points, spin-polarised, light settings) on 16 vCPUs (AMD EPYC), summing to 52 min.", "r²SCAN single point, 6 runs (spin-polarised): from 6.8 min (67 atoms, 162 k-points) to 39 min (134 atoms, 81 k-points) on 32 vCPUs, summing to 2.0 h.", "r²SCAN relaxation, 3 runs: from 4.0 min (67 atoms, 56 k-points, 9 steps) to 14 min (134 atoms, 24 k-points, spin-polarised, 5 steps) on 16 vCPUs (AMD EPYC), summing to 23 min.", "r²SCAN relaxation (134 atoms, 49 k-points, spin-polarised, 6 steps): 16 min on 32 vCPUs (AMD EPYC).", "r²SCAN relaxation (67 atoms, 56 k-points, spin-polarised, 4 steps): 76 min on 32 vCPUs (Intel Xeon).", "r²SCAN single point, out of memory, 4 runs (spin-polarised): from 3 s (67 atoms, 108 k-points) to 10 s (134 atoms, 48 k-points) on 32 vCPUs, summing to 24 s.", "r²SCAN relaxation, out of memory, 2 runs (134 atoms, spin-polarised): 11 s (24 k-points) and 16 s (49 k-points) on 32 vCPUs (AMD EPYC).", "r²SCAN single point with band energies (67 atoms, 56 k-points, bands at 147 k-points): 5.5 min on 16 vCPUs (AMD EPYC).", "r²SCAN single point with density of states (67 atoms, 25 k-points, 200-point k-mesh for the density of states): 2.4 min on 16 vCPUs (AMD EPYC).", "r²SCAN+SOC single point with density of states (67 atoms, 25 k-points, 200-point k-mesh for the density of states): 14 min on 16 vCPUs (AMD EPYC).", "Together these used 141 vCPU-hours."]}}